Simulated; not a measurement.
{"formula": "SrGa2Te4", "space_group": "I422", "property": "infrared spectrum", "method": {"name": "r²SCAN+rVV10, from the harmonic vibrations at Γ and the Born charges, with the response to a field in r²SCAN", "program": "dft", "known_error": "In our tests of r²SCAN on 200 measured infrared and Raman lines of 41 crystals, half of the frequencies were within 1.6% and nine in ten within 7%, soft ones worst, but no intensity was compared with a measurement."}, "notes": ["Only a few kinds of bond are examined in naming a mode's motion, so it may also stretch others.", "The lines are at their harmonic, transverse frequencies. Stability away from Γ wasn't calculated. Intensities are areas, averaged over directions and for a mole of the formula as it's written. A relative one has the largest as 100, and is null where symmetry forbids the line. Brackets give the direction of the field that is absorbed. Only the main shares of the kinetic energy are given.", "The values leave out spin–orbit coupling.", "The remaining notes are on the crystal's structure and ground state.", "Without spin–orbit coupling, a narrow gap in r²SCAN+rVV10 of a compound of Sb, Te, Hg or Tl can be too wide as well as too narrow.", "With spin–orbit coupling a gap in r²SCAN+rVV10 is usually too narrow, so it needn't be nearer the real one than the gap without."], "caution": "The crystal's structure or ground state is in some doubt; see the notes after the results.", "values": {"infrared_active_lines": 8, "strongest_line_cm-1": 183, "its_intensity_km_per_mol": 579, "total_intensity_km_per_mol": 1327, "highest_polar_longitudinal_frequency_cm-1": 221, "lines": [{"frequency_cm-1": 41, "symmetry": "A2 (∥ c)", "relative_intensity": 1, "raman_active": false, "kinetic_energy": "Te 55%, Sr 44%"}, {"frequency_cm-1": 67, "symmetry": "E (⊥ c)", "relative_intensity": 1, "raman_active": true, "kinetic_energy": "Te 67%, Ga 33%"}, {"frequency_cm-1": 72, "symmetry": "E (⊥ c)", "relative_intensity": 4, "raman_active": true, "kinetic_energy": "Te 52%, Sr 36%"}, {"frequency_cm-1": 80, "symmetry": "B1", "relative_intensity": null, "raman_active": true, "kinetic_energy": "Te 100%"}, {"frequency_cm-1": 90, "symmetry": "A2 (∥ c)", "relative_intensity": 9, "raman_active": false, "kinetic_energy": "Te 54%, Sr 45%"}, {"frequency_cm-1": 108, "symmetry": "B2", "relative_intensity": null, "raman_active": true, "kinetic_energy": "Te 76%, Ga 24%"}, {"frequency_cm-1": 116, "symmetry": "E (⊥ c)", "relative_intensity": 43, "raman_active": true, "kinetic_energy": "Sr 51%, Te 43%"}, {"frequency_cm-1": 119, "symmetry": "B1", "relative_intensity": null, "raman_active": true, "kinetic_energy": "Te 100%"}, {"frequency_cm-1": 141, "symmetry": "A1", "relative_intensity": null, "raman_active": true, "kinetic_energy": "Te 100%"}, {"frequency_cm-1": 175, "symmetry": "E (⊥ c)", "relative_intensity": 3, "raman_active": true, "kinetic_energy": "Ga 63%, Te 36%", "motion": "stretches Ga–Te"}, {"frequency_cm-1": 183, "symmetry": "A2 (∥ c)", "relative_intensity": 100, "raman_active": false, "kinetic_energy": "Ga 78%, Te 22%", "motion": "stretches Ga–Te"}, {"frequency_cm-1": 205, "symmetry": "E (⊥ c)", "relative_intensity": 69, "raman_active": true, "kinetic_energy": "Ga 67%, Te 32%", "motion": "stretches Ga–Te"}, {"frequency_cm-1": 236, "symmetry": "B2", "relative_intensity": null, "raman_active": true, "kinetic_energy": "Ga 76%, Te 24%", "motion": "stretches Ga–Te"}]}, "structure": {"cell": {"a": 8.256, "c": 6.685}, "sites": [["Sr", "2a", 0, 0, 0], ["Ga", "4c", 0, 0.5, 0], ["Te", "8j", 0.1747, 0.6747, 0.25]], "relaxed_in": "r²SCAN+rVV10", "starting_structure": "a calculated one from the Materials Project"}, "ground_state": {"method": "r²SCAN+rVV10", "program": "dft", "energy_above_hull_meV_per_atom": 11, "magnetic_order": "none"}, "notes_on_the_results": {"notes": ["By symmetry, the optical modes are A1 + 2B1 + 2B2, seen in Raman spectra alone; 3A2, seen in infrared spectra alone; and 5E, seen in both Raman and infrared spectra.", "The Born charges, as means over directions and each element's atoms, are 2.72 for Sr, 2.73 for Ga and −2.04 for Te. A line's dipole needn't follow from the mean Born charges, since their principal values run from 2.19 to 3.75 for Ga and from −2.64 to −1.41 for Te.", "The remaining notes are on the crystal's structure and ground state.", "The crystal lies 11 meV per atom above another structure of this formula, a measured one (COD 1536651) in space group Cccm."]}, "run_times": {"this_property": ["r²SCAN+rVV10 finite-difference Γ-point phonons with their ground state (7 atoms, 96 k-points): 58 s on 16 vCPUs (Intel Xeon).", "r²SCAN DFPT permittivity and Born charges with their ground state (7 atoms, 96 k-points, 7×7×7 k-mesh for the density and further k-points of its own for the field's response): 67 s on 16 vCPUs (Intel Xeon).", "Together these used 33 vCPU-minutes."]}}